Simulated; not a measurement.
{"formula": "Sc6Sn2O", "space_group": "P-3m1", "property": "phonon-limited electrical resistivity", "method": {"name": "An attempt at harmonic phonons and their coupling to each spin's electrons by linear response in PBEsol, without spin–orbit coupling", "program": "dft", "known_error": "It leaves out magnons and disorder of the spins, and in our tests it gave 0.24 to 0.79 times the measured resistivities of seven magnets that are ordered at 300 K, and Fe's current a polarisation of 21%, against 77% measured in a film (arXiv:2412.20531)."}, "notes": ["It's in PBEsol since we don't run r²SCAN's linear response on magnets.", "The remaining notes are on the crystal's structure and ground state.", "r²SCAN can give a metal moments that are too large, or that the real one lacks, and can choose the wrong order."], "caution": "The crystal's structure or ground state is in some doubt; see the notes after the results.", "structure": {"cell": {"a": 6.312, "c": 5.197}, "sites": [["Sc", "6i", 0.1662, 0.8338, 0.2519], ["Sn", "2d", "1/3", "2/3", 0.7468], ["O", "1a", 0, 0, 0]], "relaxed_in": "r²SCAN", "starting_structure": "a calculated one from the Alexandria database"}, "values": {"resistivity_300K_microohm_cm": null}, "ground_state": {"method": "r²SCAN", "program": "dft", "energy_above_hull_meV_per_atom": 6, "magnetic_order": "ferromagnetic", "kind_of_order_is_decided_in_this_method": false}, "notes_on_the_results": {"notes": ["No value is given. PBEsol loses its moments, so the response would be of another state than the ground state's. Either state may be the real one.", "The remaining notes are on the crystal's structure and ground state.", "The magnetic order is undecided, since the lowest states are too close to rank with confidence."]}, "run_times": {"this_property": ["PBEsol single point, 3 runs (9 atoms): from 10 s (80 k-points, spin-polarised) to 43 s (640 k-points, spin-polarised) on 4 vCPUs (Intel Xeon), summing to 67 s.", "PBEsol relaxation (9 atoms, 243 k-points, spin-polarised, 6 steps): 31 s on 4 vCPUs (Intel Xeon 6975P-C).", "Together these used 6.5 vCPU-minutes."]}}